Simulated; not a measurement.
{"formula": "LiCd4Ge5O14(OH)", "space_group": "P-1", "property": "electric field gradients and quadrupole couplings", "method": {"name": "r²SCAN", "program": "dft", "known_error": "In our tests on 74 crystals, 83 quadrupole couplings of various elements lay typically 10% from the measured ones, and within 25% four times in five, though small ones can be far off."}, "notes": ["The gradients are for atoms at rest. Vzz is the tensor's principal value of largest size. A coupling is the size of eQVzz/h, for the isotope's tabulated quadrupole moment Q (Stone, IAEA, INDC(NDS)-0833, 2021). A site's number counts its element's sites in the structure's order.", "Our tests had no ²H. Where water or a CH₃, NH₃ or NH₄ group turns, a measured coupling is an average, and can be far smaller.", "The remaining notes are on the crystal's structure and ground state.", "The gap in r²SCAN is typically 20 to 30% too narrow, by our tests."], "caution": "Some of these results are doubtful; see the notes after them.", "structure": {"cell": {"a": 7.078, "b": 7.943, "c": 12.288, "alpha": 105.49, "beta": 93.08, "gamma": 94.44}, "sites": [["Li", "2i", 0.1766, 0.364, 0.4047], ["Cd", "2i", 0.225, 0.7561, 0.9808], ["Cd", "2i", 0.3156, 0.9634, 0.2646], ["Cd", "2i", 0.3673, 0.1824, 0.5568], ["Cd", "2i", 0.4458, 0.4037, 0.8504], ["Ge", "2i", 0.0708, 0.5259, 0.1743], ["Ge", "2i", 0.141, 0.7236, 0.4436], ["Ge", "2i", 0.2061, 0.9912, 0.7738], ["Ge", "2i", 0.2792, 0.1812, 0.0418], ["Ge", "2i", 0.3946, 0.6441, 0.6479], ["O", "2i", 0.0086, 0.0049, 0.3038], ["O", "2i", 0.0646, 0.208, 0.4957], ["O", "2i", 0.0805, 0.5448, 0.3216], ["O", "2i", 0.1035, 0.2977, 0.1192], ["O", "2i", 0.1444, 0.0662, 0.913], ["O", "2i", 0.1519, 0.4731, 0.8895], ["O", "2i", 0.235, 0.5885, 0.5245], ["O", "2i", 0.2449, 0.6756, 0.1506], ["O", "2i", 0.2724, 0.7765, 0.7597], ["O", "2i", 0.3162, 0.886, 0.4368], ["O", "2i", 0.3393, 0.0109, 0.0956], ["O", "2i", 0.3806, 0.1199, 0.7316], ["O", "2i", 0.4023, 0.2387, 0.3787], ["O", "2i", 0.4411, 0.4524, 0.6788], ["O", "2i", 0.4658, 0.3237, 0.0242], ["H", "2i", 0.0216, 0.0814, 0.3878]], "relaxed_in": "r²SCAN", "starting_structure": "a calculated one from the Materials Project"}, "values": {"sites": {"Li": {"Vzz_1e21_V_per_m2": 0.126, "asymmetry": 0.26, "Vzz_axis": "at 80° to its shortest bond (to O)", "isotope": "7Li", "quadrupole_coupling_size_MHz": 0.121, "highest_NQR_line_MHz": 0.061}, "Cd1": {"Vzz_1e21_V_per_m2": -14.1, "asymmetry": 0.34}, "Cd2": {"Vzz_1e21_V_per_m2": -3.03, "asymmetry": 0.2}, "Cd3": {"Vzz_1e21_V_per_m2": 4.73, "asymmetry": 0.81}, "Cd4": {"Vzz_1e21_V_per_m2": 5.32, "asymmetry": 0.15}, "Ge1": {"Vzz_1e21_V_per_m2": -8.84, "asymmetry": 0.77, "isotope": "73Ge", "quadrupole_coupling_size_MHz": 41.9, "highest_NQR_line_MHz": 6.63}, "Ge2": {"Vzz_1e21_V_per_m2": 7.92, "asymmetry": 0.99, "isotope": "73Ge", "quadrupole_coupling_size_MHz": 37.5, "highest_NQR_line_MHz": 5.73}, "Ge3": {"Vzz_1e21_V_per_m2": -4.01, "asymmetry": 0.38, "isotope": "73Ge", "quadrupole_coupling_size_MHz": 19.0, "highest_NQR_line_MHz": 3.13}, "Ge4": {"Vzz_1e21_V_per_m2": -8.4, "asymmetry": 0.66, "isotope": "73Ge", "quadrupole_coupling_size_MHz": 39.8, "highest_NQR_line_MHz": 6.4}, "Ge5": {"Vzz_1e21_V_per_m2": -8.18, "asymmetry": 0.87, "isotope": "73Ge", "quadrupole_coupling_size_MHz": 38.8, "highest_NQR_line_MHz": 6.04}, "O1": {"Vzz_1e21_V_per_m2": -10.0, "asymmetry": 0.79, "isotope": "17O", "quadrupole_coupling_size_MHz": 6.21, "highest_NQR_line_MHz": 1.7}, "O2": {"Vzz_1e21_V_per_m2": 9.64, "asymmetry": 0.56, "isotope": "17O", "quadrupole_coupling_size_MHz": 5.97, "highest_NQR_line_MHz": 1.7}, "O3": {"Vzz_1e21_V_per_m2": 11.1, "asymmetry": 0.74, "isotope": "17O", "quadrupole_coupling_size_MHz": 6.84, "highest_NQR_line_MHz": 1.89}, "O4": {"Vzz_1e21_V_per_m2": 10.5, "asymmetry": 0.6, "isotope": "17O", "quadrupole_coupling_size_MHz": 6.51, "highest_NQR_line_MHz": 1.84}, "O5": {"Vzz_1e21_V_per_m2": 10.9, "asymmetry": 0.53, "isotope": "17O", "quadrupole_coupling_size_MHz": 6.77, "highest_NQR_line_MHz": 1.93}, "O6": {"Vzz_1e21_V_per_m2": 9.39, "asymmetry": 0.58, "isotope": "17O", "quadrupole_coupling_size_MHz": 5.81, "highest_NQR_line_MHz": 1.65}, "O7": {"Vzz_1e21_V_per_m2": 10.5, "asymmetry": 0.68, "isotope": "17O", "quadrupole_coupling_size_MHz": 6.48, "highest_NQR_line_MHz": 1.81}, "O8": {"Vzz_1e21_V_per_m2": 8.7, "asymmetry": 0.19, "isotope": "17O", "quadrupole_coupling_size_MHz": 5.38, "highest_NQR_line_MHz": 1.6}, "O9": {"Vzz_1e21_V_per_m2": 11.0, "asymmetry": 0.78, "isotope": "17O", "quadrupole_coupling_size_MHz": 6.82, "highest_NQR_line_MHz": 1.87}, "O10": {"Vzz_1e21_V_per_m2": 9.29, "asymmetry": 0.15, "isotope": "17O", "quadrupole_coupling_size_MHz": 5.75, "highest_NQR_line_MHz": 1.72}, "O11": {"Vzz_1e21_V_per_m2": 8.86, "asymmetry": 0.71, "isotope": "17O", "quadrupole_coupling_size_MHz": 5.48, "highest_NQR_line_MHz": 1.52}, "O12": {"Vzz_1e21_V_per_m2": 8.19, "asymmetry": 0.24, "isotope": "17O", "quadrupole_coupling_size_MHz": 5.07, "highest_NQR_line_MHz": 1.5}, "O13": {"Vzz_1e21_V_per_m2": 8.71, "asymmetry": 0.42, "isotope": "17O", "quadrupole_coupling_size_MHz": 5.39, "highest_NQR_line_MHz": 1.57}, "O14": {"Vzz_1e21_V_per_m2": 9.53, "asymmetry": 0.79, "isotope": "17O", "quadrupole_coupling_size_MHz": 5.9, "highest_NQR_line_MHz": 1.62}, "O15": {"Vzz_1e21_V_per_m2": 8.78, "asymmetry": 0.21, "isotope": "17O", "quadrupole_coupling_size_MHz": 5.44, "highest_NQR_line_MHz": 1.62}, "H": {"Vzz_1e21_V_per_m2": 1.58, "asymmetry": 0.22, "isotope": "2H", "quadrupole_coupling_size_MHz": 0.109, "highest_NQR_line_MHz": 0.088}}}, "ground_state": {"method": "r²SCAN", "program": "dft", "energy_above_hull_meV_per_atom": 1, "magnetic_order": "none"}, "notes_on_the_results": {"notes": ["Where the asymmetry is near 1, Vzz's sign and axis say little."]}, "run_times": {"this_property": ["r²SCAN single point with electric field gradients (52 atoms, 72 k-points): 64 s on 16 vCPUs (Intel Xeon)."]}}